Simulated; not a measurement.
{"formula": "CsScP2Se3S4", "space_group": "C2", "property": "orbital make-up of the electronic states", "method": {"name": "r²SCAN+rVV10, with Löwdin's projections of the states", "program": "our DFT code", "known_error": "In our tests on 61 crystals, our DFT code and VASP agreed within 0.05 eV on a centre and 1 point on a share nine times in ten, but another choice of orbitals often changes a share by 10 to 60% of itself, and typically moves a centre by 0.1 eV, or by 0.3 for an early metal's d and 0.7 for a metal's p."}, "notes": ["Our DFT code projects the states on free atoms' orbitals, made orthogonal by Löwdin's method, and our own script averages over energy, so counts and shares are approximate.", "A shell's centre is the mean energy of the middle 80% of its filled states, over all its element's atoms, and its marks are the means around their 10% and 90% points. Its count includes its share of the bonds, so a formally empty shell has one too.", "Energies are from the valence-band top, and states are counted down to −17 eV. A shell may have gaps between its marks, so its centre is a mean and needn't be a level. Weight in a distant band can pull a mark far out, and the centre too.", "The shares of the highest filled and the lowest empty state are means over any states that are degenerate with them. Those within 0.3 eV can differ, since a flatter band nearby can outweigh that state.", "The rest of the states lies in shells that aren't named, such as most elements' outer s, or in no orbital, as between the atoms. Most metals' empty p shells aren't projected on, so their neighbours' counts and shares take in part of that weight.", "The empty d shell of Cs isn't projected on, so the other atoms' shares take in part of that weight.", "The d shell of Sc is wide enough to take in part of the neighbours' states, so its weight in the filled states can be too high.", "These states are calculated without spin–orbit coupling, which would split Cs 5p and Se 4p.", "The remaining notes are on the crystal's structure and ground state.", "The gap in r²SCAN+rVV10 is typically 20 to 30% too narrow, by our tests."], "structure": {"cell": {"a": 8.936, "b": 10.033, "c": 6.78, "beta": 96.24}, "sites": [["Cs", "2a", 0, 0, 0], ["Sc", "2b", 0, 0.6297, 0.5], ["P", "4c", 0.1977, 0.2693, 0.5907], ["Se", "2b", 0, 0.1268, 0.5], ["Se", "4c", 0.1196, 0.4377, 0.7532], ["S", "4c", 0.1686, 0.6538, 0.2172], ["S", "4c", 0.1953, 0.803, 0.6517]], "relaxed_in": "r²SCAN+rVV10", "starting_structure": "a calculated one from the Open Quantum Materials Database"}, "values": {"filled_shells": {"Cs 5p": {"electrons_per_atom": 6.0, "centre_eV": -7.39, "lower_mark_eV": -7.6, "upper_mark_eV": -7.1}, "Sc 3d": {"electrons_per_atom": 1.6, "centre_eV": null, "lower_mark_eV": null, "upper_mark_eV": -0.7}, "P 3p": {"electrons_per_atom": 2.9, "centre_eV": null, "lower_mark_eV": null, "upper_mark_eV": -3.8}, "Se 4p": {"electrons_per_atom": 4.5, "centre_eV": -1.87, "lower_mark_eV": -5.8, "upper_mark_eV": -0.3}, "S 3p": {"electrons_per_atom": 4.6, "centre_eV": -2.26, "lower_mark_eV": -5.5, "upper_mark_eV": -0.6}}, "shares_within_0.3_eV_of_the_valence_band_top_percent": {"Se 4p": 65, "S 3p": 30, "Sc 3d": 2, "P 3p": 1, "the rest": 3}, "shares_within_0.3_eV_of_the_conduction_band_bottom_percent": {"Sc 3d": 44, "Se 4p": 18, "S 3p": 11, "P 3p": 2, "the rest": 25}, "shares_of_the_highest_filled_state_percent": {"Se 4p": 72, "S 3p": 23, "Sc 3d": 2, "P 3p": 1, "the rest": 3}, "shares_of_the_lowest_empty_state_percent": {"Sc 3d": 40, "Se 4p": 19, "S 3p": 10, "P 3p": 2, "the rest": 29}}, "ground_state": {"method": "r²SCAN+rVV10", "program": "our DFT code", "energy_above_hull_meV_per_atom": 2, "magnetic_order": "none"}, "notes_on_the_results": {"notes": ["Part of Sc 3d lies far down, among the s bands, which pull its lower mark down to −8.9 eV, and can pull its centre too, which comes out at −2.21 eV, so neither is given as a value.", "Part of P 3p lies far down, among the s bands, which pull its lower mark down to −12.8 eV, and can pull its centre too, which comes out at −6.97 eV, so neither is given as a value.", "The highest energy at which Cs 5p holds most of the states is −7.15 eV, and the next band begins 1.75 eV above that."]}, "run_times": {"this_property": ["Our DFT code, r²SCAN+rVV10 single point with density of states (11 atoms, 4×4×4 k-mesh, 9×9×9 k-mesh for the density of states): 83 s on 16 vCPUs (Intel Xeon)."]}}